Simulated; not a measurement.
{"formula": "LaTe2", "space_group": "P4/nmm", "property": "orbital make-up of the electronic states", "method": {"name": "r²SCAN+rVV10, with Löwdin's projections of the states", "program": "our DFT code", "known_error": "In our tests on 61 crystals, our DFT code and VASP agreed within 0.05 eV on a centre and 1 point on a share nine times in ten, but another choice of orbitals often changes a share by 10 to 60% of itself, and typically moves a centre by 0.1 eV, or by 0.3 for an early metal's d and 0.7 for a metal's p."}, "notes": ["Our DFT code projects the states on free atoms' orbitals, made orthogonal by Löwdin's method, and our own script averages over energy, so counts and shares are approximate.", "A shell's centre is the mean energy of the middle 80% of its filled states, over all its element's atoms, and its marks are the means around their 10% and 90% points. Its count includes its share of the bonds, so a formally empty shell has one too.", "Energies are from the Fermi level, and states are counted down to −12 eV, or −17 for La 5d, Te 5s and Te 5p. A shell may have gaps between its marks, so its centre is a mean and needn't be a level. Weight in a distant band can pull a mark far out, and the centre too.", "Densities of states are of both spins, and are converged to about 5%, except beside narrow peaks and in dips. Those at the Fermi level are averaged over about 0.1 eV, so beside a steep edge they take in its tail.", "The rest of the states lies in shells that aren't named, such as most elements' outer s, or in no orbital, as between the atoms. Most metals' empty p shells aren't projected on, so their neighbours' counts and shares take in part of that weight.", "The d shell of La is wide enough to take in part of the neighbours' states, so its weight in the filled states and at the Fermi level can be too high.", "The f shell of La is empty in the free atom, so its count is mixed in from other states, and its weight in the filled states and at the Fermi level depends much on the projection.", "These states are calculated without spin–orbit coupling, which would split Te 5p.", "The remaining notes are on the crystal's structure and ground state.", "A measured crystal that otherwise matches it is reported with a distortion to a lower symmetry, which the calculated one lacks."], "values": {"filled_shells": {"La 5d": {"electrons_per_atom": 1.9, "centre_eV": null, "lower_mark_eV": null, "upper_mark_eV": -1.8}, "La 4f": {"electrons_per_atom": 0.2, "centre_eV": -1.99, "lower_mark_eV": -4.6, "upper_mark_eV": -0.6}, "Te 5s": {"electrons_per_atom": 1.7, "centre_eV": -11.32, "lower_mark_eV": -12.6, "upper_mark_eV": -9.3}, "Te 5p": {"electrons_per_atom": 4.3, "centre_eV": -2.98, "lower_mark_eV": -4.9, "upper_mark_eV": -1.4}}, "states_at_the_fermi_level_per_eV_per_atom": 0.19, "mean_states_per_eV_per_atom_in_ranges_from_the_fermi_level": {"−1.5 to 0 eV": 0.27, "−0.3 to 0 eV": 0.16, "0 to 0.3 eV": 0.19, "0 to 1.5 eV": 0.42}, "shares_at_the_fermi_level_percent": {"Te 5p": 69, "La 5d": 16, "La 4f": 8, "Te 5s": 3, "the rest": 4}, "states_at_the_fermi_level_per_eV_per_atom_of_its_element": {"La 5d": 0.09, "La 4f": 0.046, "Te 5s": 0.009, "Te 5p": 0.2}}, "structure": {"origin_choice": 2, "cell": {"a": 4.551, "c": 9.216}, "sites": [["La", "2c", 0.25, 0.25, 0.2731], ["Te", "2a", 0.75, 0.25, 0], ["Te", "2c", 0.25, 0.25, 0.6334]], "relaxed_in": "r²SCAN+rVV10", "starting_structure": "a calculated one from the Materials Project"}, "ground_state": {"method": "r²SCAN+rVV10", "program": "our DFT code", "energy_above_hull_meV_per_atom": 0, "magnetic_order": "none"}, "notes_on_the_results": {"notes": ["Part of La 5d lies far down, among the s bands, which pull its lower mark down to −10.0 eV, and can pull its centre too, which comes out at −3.56 eV, so neither is given as a value.", "Within 1.5 eV of the Fermi level the density of states, per eV and atom and averaged over about 0.1 eV, is highest (2.07) at the upper end of that range. Within 1.5 eV of the Fermi level it is lowest (0.16) at −0.25 eV."]}, "run_times": {"this_property": ["Our DFT code, r²SCAN+rVV10 single point with density of states (6 atoms, 256 k-points, 1,575-point k-mesh for the density of states): 10 s on 16 vCPUs (AMD EPYC)."]}}